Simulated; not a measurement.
{"series": "recombinative desorption, as the site's atoms change (reaction: H* + H* → H₂(g); crystal: Si; face: (001)-2×1; cover of the other sites: none; site: neighbouring atoms of two dimers in one row)", "what_changes": "the site's atoms", "about": "These values are gathered from the members' own records, and the series may have further members that aren't given here. A pair of members is compared in the methods that have both. The methods disagree on it if two put it in opposite orders, each by more than any stated margin, and it's otherwise too close to tell if one is within that margin. Signs are counted likewise. A percentage is null where the mean size is within the margin. Agreement between methods doesn't show that they're right.", "quantities": [{"quantity": "the barrier from the lowest earlier minimum on the surface to the saddle, in eV", "methods_and_checks": ["Plane-wave PAW DFT on slabs in the DFT code, with no zero-point terms. A learned potential proposed the structures, r²SCAN+rVV10 converged them, and any other method is a single point on those. This sort of step missed our check against measurements. Against 6 measured barriers to the desorption of H₂ from Si, Ge and diamond, and of HCl and HBr from Ge, with zero-point terms added and the lowest of our mechanisms for each, r²SCAN+rVV10 was off by 0.33 eV on average (15% of their mean size), and too high in 4. On the same structures the error was 0.34 eV (15%) in HSE06-D3(BJ), 0.43 eV (19%) in rev-vdW-DF2, 0.49 eV (21%) in RPBE. Of 8 differences over 0.3 eV between those cases, r²SCAN+rVV10 had the right sign in 8, and was off by 0.63 eV (39%) on average. Most of the references rest on desorption peaks with an assumed prefactor, and are uncertain by about 15%. The largest misses, on diamond, are each for one mechanism. RPBE has no dispersion term, so can put a state that dispersion binds, as it does a large adsorbed molecule, far too high. The methods' agreement is therefore also counted without it."], "members": [{"member": "at neighbouring atoms of two dimers in one row (Ge–H and Ge–H)", "note": "Its own record lists a doubt.", "r²SCAN+rVV10": 1.64, "HSE06-D3(BJ)": 1.71, "rev-vdW-DF2": 1.39, "RPBE": 1.45}, {"member": "at neighbouring atoms of two dimers in one row (Si–H and C–H)", "note": "Its own record lists a doubt.", "r²SCAN+rVV10": 2.88, "HSE06-D3(BJ)": 2.86, "rev-vdW-DF2": 2.47, "RPBE": 2.52}, {"member": "at neighbouring atoms of two dimers in one row (Si–H and Ge–H)", "r²SCAN+rVV10": 1.91, "HSE06-D3(BJ)": 1.92, "rev-vdW-DF2": 1.64, "RPBE": 1.69}, {"member": "at neighbouring atoms of two dimers in one row (Si–H and Si–H)", "note": "Its own record lists a doubt. In one of its states a bare dimer is flat, and the methods disagree on what that costs.", "r²SCAN+rVV10": 2.26, "HSE06-D3(BJ)": 2.23, "rev-vdW-DF2": 2.01, "RPBE": 2.06}, {"member": "at neighbouring atoms of two dimers in one row (Si–H and Sn–H)", "note": "Its own record lists a doubt.", "r²SCAN+rVV10": 1.54, "HSE06-D3(BJ)": 1.58, "rev-vdW-DF2": 1.15, "RPBE": 1.19}], "agreement": {"margin": 0.03, "all methods but RPBE": {"on_each_member's_sign": {"agree": 5, "disagree": 0}, "on_each_pair's_order": {"agree": 10, "disagree": 0}}, "all methods": {"on_each_member's_sign": {"agree": 5, "disagree": 0}, "on_each_pair's_order": {"agree": 10, "disagree": 0}}, "HSE06-D3(BJ) against r²SCAN+rVV10": {"on_each_member's_sign": {"agree": 5, "disagree": 0}, "on_each_pair's_order": {"agree": 10, "disagree": 0}, "mean_difference": 0.014, "mean_absolute_difference_as_percent_of_the_mean_size": 1.7, "mean_absolute_difference_in_changes_between_members_as_percent_of_their_mean_size": 7.9}, "rev-vdW-DF2 against r²SCAN+rVV10": {"on_each_member's_sign": {"agree": 5, "disagree": 0}, "on_each_pair's_order": {"agree": 10, "disagree": 0}, "mean_difference": -0.314, "mean_absolute_difference_as_percent_of_the_mean_size": 15.3, "mean_absolute_difference_in_changes_between_members_as_percent_of_their_mean_size": 13.9}, "RPBE against r²SCAN+rVV10": {"on_each_member's_sign": {"agree": 5, "disagree": 0}, "on_each_pair's_order": {"agree": 10, "disagree": 0}, "mean_difference": -0.264, "mean_absolute_difference_as_percent_of_the_mean_size": 12.9, "mean_absolute_difference_in_changes_between_members_as_percent_of_their_mean_size": 14.8}}}, {"quantity": "the largest rise on the whole way from the reactants to the products, any desorption included, in eV", "methods_and_checks": ["Plane-wave PAW DFT on slabs in the DFT code, with no zero-point terms. A learned potential proposed the structures, r²SCAN+rVV10 converged them, and any other method is a single point on those. This sort of step missed our check against measurements. Against 6 measured barriers to the desorption of H₂ from Si, Ge and diamond, and of HCl and HBr from Ge, with zero-point terms added and the lowest of our mechanisms for each, r²SCAN+rVV10 was off by 0.33 eV on average (15% of their mean size), and too high in 4. On the same structures the error was 0.34 eV (15%) in HSE06-D3(BJ), 0.43 eV (19%) in rev-vdW-DF2, 0.49 eV (21%) in RPBE. Of 8 differences over 0.3 eV between those cases, r²SCAN+rVV10 had the right sign in 8, and was off by 0.63 eV (39%) on average. Most of the references rest on desorption peaks with an assumed prefactor, and are uncertain by about 15%. The largest misses, on diamond, are each for one mechanism. RPBE has no dispersion term, so can put a state that dispersion binds, as it does a large adsorbed molecule, far too high. The methods' agreement is therefore also counted without it."], "members": [{"member": "at neighbouring atoms of two dimers in one row (Ge–H and Ge–H)", "note": "Its own record lists a doubt.", "r²SCAN+rVV10": 1.64, "HSE06-D3(BJ)": 1.71, "rev-vdW-DF2": 1.39, "RPBE": 1.45}, {"member": "at neighbouring atoms of two dimers in one row (Si–H and C–H)", "note": "Its own record lists a doubt.", "r²SCAN+rVV10": 2.88, "HSE06-D3(BJ)": 2.86, "rev-vdW-DF2": 2.47, "RPBE": 2.52}, {"member": "at neighbouring atoms of two dimers in one row (Si–H and Ge–H)", "r²SCAN+rVV10": 1.91, "HSE06-D3(BJ)": 1.92, "rev-vdW-DF2": 1.64, "RPBE": 1.69}, {"member": "at neighbouring atoms of two dimers in one row (Si–H and Si–H)", "note": "Its own record lists a doubt. In one of its states a bare dimer is flat, and the methods disagree on what that costs.", "r²SCAN+rVV10": 2.26, "HSE06-D3(BJ)": 2.23, "rev-vdW-DF2": 2.01, "RPBE": 2.06}, {"member": "at neighbouring atoms of two dimers in one row (Si–H and Sn–H)", "note": "Its own record lists a doubt.", "r²SCAN+rVV10": 1.54, "HSE06-D3(BJ)": 1.58, "rev-vdW-DF2": 1.15, "RPBE": 1.19}], "agreement": {"margin": 0.03, "all methods but RPBE": {"on_each_member's_sign": {"agree": 5, "disagree": 0}, "on_each_pair's_order": {"agree": 10, "disagree": 0}}, "all methods": {"on_each_member's_sign": {"agree": 5, "disagree": 0}, "on_each_pair's_order": {"agree": 10, "disagree": 0}}, "HSE06-D3(BJ) against r²SCAN+rVV10": {"on_each_member's_sign": {"agree": 5, "disagree": 0}, "on_each_pair's_order": {"agree": 10, "disagree": 0}, "mean_difference": 0.014, "mean_absolute_difference_as_percent_of_the_mean_size": 1.7, "mean_absolute_difference_in_changes_between_members_as_percent_of_their_mean_size": 7.9}, "rev-vdW-DF2 against r²SCAN+rVV10": {"on_each_member's_sign": {"agree": 5, "disagree": 0}, "on_each_pair's_order": {"agree": 10, "disagree": 0}, "mean_difference": -0.314, "mean_absolute_difference_as_percent_of_the_mean_size": 15.3, "mean_absolute_difference_in_changes_between_members_as_percent_of_their_mean_size": 13.9}, "RPBE against r²SCAN+rVV10": {"on_each_member's_sign": {"agree": 5, "disagree": 0}, "on_each_pair's_order": {"agree": 10, "disagree": 0}, "mean_difference": -0.264, "mean_absolute_difference_as_percent_of_the_mean_size": 12.9, "mean_absolute_difference_in_changes_between_members_as_percent_of_their_mean_size": 14.8}}}, {"quantity": "the reaction energy, in eV", "methods_and_checks": ["Plane-wave PAW DFT on slabs in the DFT code, with no zero-point terms. A learned potential proposed the structures, r²SCAN+rVV10 converged them, and any other method is a single point on those. This sort of step missed our check against measurements. Against 6 measured barriers to the desorption of H₂ from Si, Ge and diamond, and of HCl and HBr from Ge, with zero-point terms added and the lowest of our mechanisms for each, r²SCAN+rVV10 was off by 0.33 eV on average (15% of their mean size), and too high in 4. On the same structures the error was 0.34 eV (15%) in HSE06-D3(BJ), 0.43 eV (19%) in rev-vdW-DF2, 0.49 eV (21%) in RPBE. Of 8 differences over 0.3 eV between those cases, r²SCAN+rVV10 had the right sign in 8, and was off by 0.63 eV (39%) on average. Most of the references rest on desorption peaks with an assumed prefactor, and are uncertain by about 15%. The largest misses, on diamond, are each for one mechanism. RPBE has no dispersion term, so can put a state that dispersion binds, as it does a large adsorbed molecule, far too high. The methods' agreement is therefore also counted without it."], "members": [{"member": "at neighbouring atoms of two dimers in one row (Ge–H and Ge–H)", "note": "Its own record lists a doubt.", "r²SCAN+rVV10": 1.22, "HSE06-D3(BJ)": 1.14, "rev-vdW-DF2": 0.68, "RPBE": 0.53}, {"member": "at neighbouring atoms of two dimers in one row (Si–H and C–H)", "note": "Its own record lists a doubt.", "r²SCAN+rVV10": 2.01, "HSE06-D3(BJ)": 2.01, "rev-vdW-DF2": 1.62, "RPBE": 1.53}, {"member": "at neighbouring atoms of two dimers in one row (Si–H and Ge–H)", "r²SCAN+rVV10": 1.52, "HSE06-D3(BJ)": 1.43, "rev-vdW-DF2": 1.0, "RPBE": 0.86}, {"member": "at neighbouring atoms of two dimers in one row (Si–H and Si–H)", "note": "Its own record lists a doubt. In one of its states a bare dimer is flat, and the methods disagree on what that costs.", "r²SCAN+rVV10": 1.97, "HSE06-D3(BJ)": 1.86, "rev-vdW-DF2": 1.51, "RPBE": 1.38}, {"member": "at neighbouring atoms of two dimers in one row (Si–H and Sn–H)", "note": "Its own record lists a doubt.", "r²SCAN+rVV10": 1.09, "HSE06-D3(BJ)": 1.02, "rev-vdW-DF2": 0.59, "RPBE": 0.45}], "agreement": {"margin": 0.03, "all methods but RPBE": {"on_each_member's_sign": {"agree": 5, "disagree": 0}, "on_each_pair's_order": {"agree": 10, "disagree": 0}}, "all methods": {"on_each_member's_sign": {"agree": 5, "disagree": 0}, "on_each_pair's_order": {"agree": 10, "disagree": 0}}, "HSE06-D3(BJ) against r²SCAN+rVV10": {"on_each_member's_sign": {"agree": 5, "disagree": 0}, "on_each_pair's_order": {"agree": 10, "disagree": 0}, "mean_difference": -0.07, "mean_absolute_difference_as_percent_of_the_mean_size": 4.5, "mean_absolute_difference_in_changes_between_members_as_percent_of_their_mean_size": 9.3}, "rev-vdW-DF2 against r²SCAN+rVV10": {"on_each_member's_sign": {"agree": 5, "disagree": 0}, "on_each_pair's_order": {"agree": 10, "disagree": 0}, "mean_difference": -0.482, "mean_absolute_difference_as_percent_of_the_mean_size": 30.9, "mean_absolute_difference_in_changes_between_members_as_percent_of_their_mean_size": 13.9}, "RPBE against r²SCAN+rVV10": {"on_each_member's_sign": {"agree": 5, "disagree": 0}, "on_each_pair's_order": {"agree": 10, "disagree": 0}, "mean_difference": -0.612, "mean_absolute_difference_as_percent_of_the_mean_size": 39.2, "mean_absolute_difference_in_changes_between_members_as_percent_of_their_mean_size": 18.9}}}]}